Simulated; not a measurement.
{"formula": "CsZnNpTe3", "space_group": "Cmcm", "property": "orbital make-up of the electronic states", "method": {"name": "r²SCAN+rVV10, with Löwdin's projections of the states", "program": "our DFT code", "known_error": "In our tests on 61 crystals, our DFT code and VASP agreed within 0.05 eV on a centre and 1 point on a share nine times in ten, but another choice of orbitals often changes a share by 10 to 60% of itself, and typically moves a centre by 0.1 eV, or by 0.3 for an early metal's d and 0.7 for a metal's p."}, "notes": ["Our DFT code projects the states on free atoms' orbitals, made orthogonal by Löwdin's method, and our own script averages over energy, so counts and shares are approximate.", "A shell's centre is the mean energy of the middle 80% of its filled states, over all its element's atoms, and its marks are the means around their 10% and 90% points. Its count includes its share of the bonds, so a formally empty shell has one too.", "In our tests against measurement (in arXiv:1505.05245 and arXiv:2007.11150), r²SCAN put the d states of Zn and Cd 1.6 to 3.2 eV too high.", "Energies are from the valence-band top, and states are counted down to −12 eV, or −17 for Cs 5p, Zn 3d, Np 6d, Te 5s and Te 5p. A shell may have gaps between its marks, so its centre is a mean and needn't be a level. Weight in a distant band can pull a mark far out, and the centre too.", "In reality the 5f states of Np are much changed by spin–orbit coupling and by correlation, which are left out, so their figures are only a rough guide.", "The shares of the highest filled and the lowest empty state are means over any states that are degenerate with them. Those within 0.3 eV can differ, since a flatter band nearby can outweigh that state.", "The rest of the states lies in shells that aren't named, such as most elements' outer s, or in no orbital, as between the atoms. Most metals' empty p shells aren't projected on, so their neighbours' counts and shares take in part of that weight.", "The empty d shell of Cs isn't projected on, so the other atoms' shares take in part of that weight.", "The d shell of Np is wide enough to take in part of the neighbours' states, so its weight in the filled states can be too high.", "These states are calculated without spin–orbit coupling, which would split Cs 5p and Te 5p, and could mix or swap the make-up of the band edges.", "The remaining notes are on the crystal's structure and ground state.", "A partly filled 5f shell has several states in r²SCAN, and a calculation can end in one that is up to 0.1 eV per atom above the lowest, with another gap and another ranking of the magnetic orders.", "The ground state's moments on neptunium are the spins alone, without the orbital moments that spin–orbit coupling brings. The real moments on neptunium, and their order, may be quite different, or they may vanish.", "The ground state's two gaps alone don't show whether spin–orbit coupling has inverted the bands.", "With moments on an open 5f shell, the gap in r²SCAN+rVV10 was typically one to two thirds of HSE06's in our tests, both without spin–orbit coupling, which may narrow them.", "With spin–orbit coupling a gap in r²SCAN+rVV10 is usually too narrow, unless the bands are inverted, so it needn't be nearer the real one than the gap without.", "r²SCAN+rVV10 can choose the wrong magnetic order, or give one to a crystal that really has none."], "caution": "The crystal's structure or ground state is in some doubt; see the notes after the results.", "structure": {"cell": {"a": 4.477, "b": 16.66, "c": 11.892}, "sites": [["Cs", "4c", 0, 0.2571, 0.25], ["Zn", "4c", 0, 0.541, 0.25], ["Np", "4a", 0, 0, 0], ["Te", "4c", 0, 0.9418, 0.25], ["Te", "8f", 0, 0.3744, 0.5626]], "relaxed_in": "r²SCAN+rVV10", "starting_structure": "a calculated one from the Alexandria database"}, "values": {"filled_shells": {"Cs 5p": {"electrons_per_atom": 6.0, "centre_eV": -9.25, "lower_mark_eV": -9.4, "upper_mark_eV": -9.2}, "Zn 3d": {"electrons_per_atom": 10.0, "centre_eV": -7.69, "lower_mark_eV": -7.8, "upper_mark_eV": -7.6}, "Np 6d": {"electrons_per_atom": 2.1, "centre_eV": null, "lower_mark_eV": null, "upper_mark_eV": -1.9}, "Np 5f": {"electrons_per_atom": 4.2, "centre_eV": -0.88, "lower_mark_eV": -1.9, "upper_mark_eV": -0.5}, "Te 5s": {"electrons_per_atom": 1.8, "centre_eV": -11.25, "lower_mark_eV": -11.8, "upper_mark_eV": -9.0}, "Te 5p": {"electrons_per_atom": 4.8, "centre_eV": -2.6, "lower_mark_eV": -4.4, "upper_mark_eV": -1.5}}, "shares_within_0.3_eV_of_the_valence_band_top_percent": {"Np 5f": 62, "Te 5p": 33, "Np 6d": 3, "the rest": 2}, "shares_within_0.3_eV_of_the_conduction_band_bottom_percent": {"Np 5f": 65, "Np 6d": 19, "Te 5p": 5, "the rest": 11}, "shares_of_the_highest_filled_state_percent": {"Np 5f": 58, "Te 5p": 41, "the rest": 1}, "shares_of_the_lowest_empty_state_percent": {"Np 6d": 66, "Te 5p": 9, "the rest": 25}, "other_spins_edge_below_the_valence_band_top_eV": 1.04, "other_spins_edge_above_the_conduction_band_bottom_eV": 0.29, "top_and_bottom_have_opposite_spins": false}, "ground_state": {"method": "r²SCAN+rVV10", "program": "our DFT code", "energy_above_hull_meV_per_atom": 0, "magnetic_order": "ferromagnetic", "kind_of_order_is_decided_in_this_method": false}, "notes_on_the_results": {"notes": ["Part of Np 6d lies far down, among the s bands, which pull its lower mark down to −11.1 eV, and can pull its centre too, which comes out at −3.86 eV, so neither is given as a value.", "The highest energy at which Cs 5p holds most of the states is −9.11 eV, and the next band begins 1.30 eV above that.", "The remaining notes are on the crystal's structure and ground state.", "The magnetic order is undecided, since the lowest states are too close to rank with confidence."]}, "run_times": {"this_property": ["Our DFT code, r²SCAN+rVV10 single point with density of states (12 atoms, 147 k-points, 845-point k-mesh for the density of states, spin-polarised): 4.3 min on 16 vCPUs (Intel Xeon)."]}}